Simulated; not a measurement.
{"series": "A metal's adatom takes a ligand from the terrace and desorbs (the metal and its face: Ru on RuAl(110); the atoms of that element that it already has: 3; its other ligands, which are O atoms: 0; the atoms of that element on the cell's terrace: 4)", "what_changes": "the element that it takes", "about": "These values are gathered from the members' own records, and the series may have further members that aren't given here. A pair of members is compared in the methods that have both. The methods disagree on it if two put it in opposite orders, each by more than any stated margin, and it's otherwise too close to tell if one is within that margin. Signs are counted likewise. A percentage is null where the mean size is within the margin. Agreement between methods doesn't show that they're right.", "quantities": [{"quantity": "the barrier to the ligand's uptake, from the lowest earlier minimum, in eV", "methods_and_checks": ["Plane-wave PAW DFT on slabs in the DFT code, with no zero-point terms. A learned potential proposed the structures, r²SCAN+rVV10 converged them, and any other method is a single point on those. This sort of step hasn't been checked against measurements. In a related check of 14 measured bonds of H, O, Cl and I atoms to metals, r²SCAN+rVV10 overbound by a mean 12% (28% in the four with a halogen), where RPBE erred by 5%. RPBE has no dispersion term, so can put a state that dispersion binds, as it does a large adsorbed molecule, far too high. The methods' agreement is therefore also counted without it. Each member's path starts from just one arrangement. So a difference of several tenths of an eV, or as much as a barrier itself, may only reflect the side from which the ligand comes, or a missed path."], "members": [{"member": "F", "note": "Its own record lists a doubt. Its path ends 0.89 eV above the lowest adsorbed product found.", "r²SCAN+rVV10": 1.11, "rev-vdW-DF2": 1.08, "RPBE": 1.14}, {"member": "Cl", "note": "Its own record lists a doubt. The barrier's saddle is that of the approach across the terrace, with the new bond's atoms still 3.3 Å apart.", "r²SCAN+rVV10": 0.35, "rev-vdW-DF2": 0.26, "RPBE": 0.23}], "agreement": {"margin": 0.03, "all methods but RPBE": {"on_each_member's_sign": {"agree": 2, "disagree": 0}, "on_each_pair's_order": {"agree": 1, "disagree": 0}}, "all methods": {"on_each_member's_sign": {"agree": 2, "disagree": 0}, "on_each_pair's_order": {"agree": 1, "disagree": 0}}, "rev-vdW-DF2 against r²SCAN+rVV10": {"on_each_member's_sign": {"agree": 2, "disagree": 0}, "on_each_pair's_order": {"agree": 1, "disagree": 0}, "mean_difference": -0.06, "mean_absolute_difference_as_percent_of_the_mean_size": 8.2, "mean_absolute_difference_in_changes_between_members_as_percent_of_their_mean_size": 7.9}, "RPBE against r²SCAN+rVV10": {"on_each_member's_sign": {"agree": 2, "disagree": 0}, "on_each_pair's_order": {"agree": 1, "disagree": 0}, "mean_difference": -0.045, "mean_absolute_difference_as_percent_of_the_mean_size": 10.3, "mean_absolute_difference_in_changes_between_members_as_percent_of_their_mean_size": 19.7}}}, {"quantity": "the reaction energy of the ligand's uptake, to the lowest adsorbed product found, in eV", "methods_and_checks": ["Plane-wave PAW DFT on slabs in the DFT code, with no zero-point terms. A learned potential proposed the structures, r²SCAN+rVV10 converged them, and any other method is a single point on those. This sort of step hasn't been checked against measurements. In a related check of 14 measured bonds of H, O, Cl and I atoms to metals, r²SCAN+rVV10 overbound by a mean 12% (28% in the four with a halogen), where RPBE erred by 5%. RPBE has no dispersion term, so can put a state that dispersion binds, as it does a large adsorbed molecule, far too high. The methods' agreement is therefore also counted without it."], "members": [{"member": "F", "note": "Its own record lists a doubt.", "r²SCAN+rVV10": 0.15, "rev-vdW-DF2": 0.09, "RPBE": 0.09}, {"member": "Cl", "note": "Its own record lists a doubt.", "r²SCAN+rVV10": -0.42, "rev-vdW-DF2": -0.44, "RPBE": -0.4}], "agreement": {"margin": 0.03, "all methods but RPBE": {"on_each_member's_sign": {"agree": 2, "disagree": 0}, "on_each_pair's_order": {"agree": 1, "disagree": 0}}, "all methods": {"on_each_member's_sign": {"agree": 2, "disagree": 0}, "on_each_pair's_order": {"agree": 1, "disagree": 0}}, "rev-vdW-DF2 against r²SCAN+rVV10": {"on_each_member's_sign": {"agree": 2, "disagree": 0}, "on_each_pair's_order": {"agree": 1, "disagree": 0}, "mean_difference": -0.04, "mean_absolute_difference_as_percent_of_the_mean_size": 14.0, "mean_absolute_difference_in_changes_between_members_as_percent_of_their_mean_size": 7.0}, "RPBE against r²SCAN+rVV10": {"on_each_member's_sign": {"agree": 2, "disagree": 0}, "on_each_pair's_order": {"agree": 1, "disagree": 0}, "mean_difference": -0.02, "mean_absolute_difference_as_percent_of_the_mean_size": 14.0, "mean_absolute_difference_in_changes_between_members_as_percent_of_their_mean_size": 14.0}}}, {"quantity": "the desorption energy of the lowest adsorbed product found, in eV", "methods_and_checks": ["Plane-wave PAW DFT on slabs in the DFT code, with no zero-point terms. A learned potential proposed the structures, r²SCAN+rVV10 converged them, and any other method is a single point on those. This sort of step hasn't been checked against measurements. In a related check of 14 measured bonds of H, O, Cl and I atoms to metals, r²SCAN+rVV10 overbound by a mean 12% (28% in the four with a halogen), where RPBE erred by 5%. RPBE has no dispersion term, so can put a state that dispersion binds, as it does a large adsorbed molecule, far too high. The methods' agreement is therefore also counted without it."], "members": [{"member": "F", "note": "Its own record lists a doubt.", "r²SCAN+rVV10": 5.58, "rev-vdW-DF2": 5.57, "RPBE": 3.89}, {"member": "Cl", "note": "Its own record lists a doubt.", "r²SCAN+rVV10": 6.12, "rev-vdW-DF2": 5.97, "RPBE": 3.73}], "agreement": {"margin": 0.03, "all methods but RPBE": {"on_each_member's_sign": {"agree": 2, "disagree": 0}, "on_each_pair's_order": {"agree": 1, "disagree": 0}}, "all methods": {"on_each_member's_sign": {"agree": 2, "disagree": 0}, "on_each_pair's_order": {"agree": 0, "disagree": 1}}, "rev-vdW-DF2 against r²SCAN+rVV10": {"on_each_member's_sign": {"agree": 2, "disagree": 0}, "on_each_pair's_order": {"agree": 1, "disagree": 0}, "mean_difference": -0.08, "mean_absolute_difference_as_percent_of_the_mean_size": 1.4, "mean_absolute_difference_in_changes_between_members_as_percent_of_their_mean_size": 25.9}, "RPBE against r²SCAN+rVV10": {"on_each_member's_sign": {"agree": 2, "disagree": 0}, "on_each_pair's_order": {"agree": 0, "disagree": 1}, "mean_difference": -2.04, "mean_absolute_difference_as_percent_of_the_mean_size": 34.9, "mean_absolute_difference_in_changes_between_members_as_percent_of_their_mean_size": 129.6}}}, {"quantity": "the reaction energy, to the product in the gas, in eV", "methods_and_checks": ["Plane-wave PAW DFT on slabs in the DFT code, with no zero-point terms. A learned potential proposed the structures, r²SCAN+rVV10 converged them, and any other method is a single point on those. This sort of step hasn't been checked against measurements. In a related check of 14 measured bonds of H, O, Cl and I atoms to metals, r²SCAN+rVV10 overbound by a mean 12% (28% in the four with a halogen), where RPBE erred by 5%. RPBE has no dispersion term, so can put a state that dispersion binds, as it does a large adsorbed molecule, far too high. The methods' agreement is therefore also counted without it."], "members": [{"member": "F", "note": "Its own record lists a doubt.", "r²SCAN+rVV10": 5.73, "rev-vdW-DF2": 5.66, "RPBE": 3.98}, {"member": "Cl", "note": "Its own record lists a doubt.", "r²SCAN+rVV10": 5.7, "rev-vdW-DF2": 5.54, "RPBE": 3.33}], "agreement": {"margin": 0.03, "all methods but RPBE": {"on_each_member's_sign": {"agree": 2, "disagree": 0}, "on_each_pair's_order": {"agree": 0, "disagree": 0, "too_close_to_tell": 1}}, "all methods": {"on_each_member's_sign": {"agree": 2, "disagree": 0}, "on_each_pair's_order": {"agree": 0, "disagree": 0, "too_close_to_tell": 1}}, "rev-vdW-DF2 against r²SCAN+rVV10": {"on_each_member's_sign": {"agree": 2, "disagree": 0}, "on_each_pair's_order": {"agree": 0, "disagree": 0, "too_close_to_tell": 1}, "mean_difference": -0.115, "mean_absolute_difference_as_percent_of_the_mean_size": 2.0, "mean_absolute_difference_in_changes_between_members_as_percent_of_their_mean_size": 300.0}, "RPBE against r²SCAN+rVV10": {"on_each_member's_sign": {"agree": 2, "disagree": 0}, "on_each_pair's_order": {"agree": 0, "disagree": 0, "too_close_to_tell": 1}, "mean_difference": -2.06, "mean_absolute_difference_as_percent_of_the_mean_size": 36.0, "mean_absolute_difference_in_changes_between_members_as_percent_of_their_mean_size": 2066.7}}}]}